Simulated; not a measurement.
{"formula": "MgB2S4O16", "space_group": "C2/c", "property": "band gap", "method": {"name": "HSE06, without phonons or spin–orbit coupling, but for the values that name the coupling", "program": "dft"}, "notes": ["Coordinates of k are in the reciprocal axes of the conventional cell."], "structure": {"cell": {"a": 17.484, "b": 5.355, "c": 14.377, "beta": 126.06}, "sites": [["Mg", "4e", 0, 0.0916, 0.25], ["B", "8f", 0.2321, 0.2264, 0.1254], ["S", "8f", 0.1312, 0.0764, 0.6657], ["S", "8f", 0.1347, 0.4165, 0.906], ["O", "8f", 0.0778, 0.291, 0.6038], ["O", "8f", 0.0793, 0.3606, 0.3728], ["O", "8f", 0.0839, 0.1844, 0.8684], ["O", "8f", 0.0919, 0.0897, 0.2071], ["O", "8f", 0.1503, 0.0761, 0.0912], ["O", "8f", 0.1955, 0.4442, 0.8626], ["O", "8f", 0.2048, 0.4193, 0.0368], ["O", "8f", 0.2334, 0.1432, 0.7682]], "relaxed_in": "r²SCAN", "starting_structure": "a calculated one from the Open Quantum Materials Database"}, "values": {"band_gap_eV": 8.51, "gap_type": "direct", "valence_top_at": "Γ", "conduction_bottom_at": "Γ", "least_direct_gap_eV": 8.51, "band_gap_with_spin_orbit_eV": 8.51}, "ground_state": {"method": "r²SCAN", "program": "dft", "energy_above_hull_meV_per_atom": 0, "band_gap_eV": 7.23, "magnetic_order": "none"}, "notes_on_the_results": {"notes": ["The valence bands are as high at a point near k = (0.83, 0, −0.25), to within 0.01 eV.", "Spin–orbit coupling doesn't change the gap in r²SCAN on this structure, and so is taken not to change HSE06's."], "on_the_method": {"known_error": "In our tests on 19 crystals other than halides to which it gave over 6 eV, HSE06 missed the measured gap, mostly an edge of absorption, by 0.65 eV on average, and was usually too narrow."}}, "run_times": {"this_property": ["HSE06 single point with band energies (46 atoms, 16 k-points, bands at 4 k-points): 44 s on 16 vCPUs (AMD EPYC).", "r²SCAN+SOC single point with band energies (46 atoms, 20 k-points, with a search for the band edges over many further k-points): 44 s on 16 vCPUs (AMD EPYC).", "Together these used 23 vCPU-minutes.", "Of these, the runs added for a study of the band edges with spin–orbit coupling (methods run: r²SCAN+SOC) used 12 vCPU-minutes.", "A calculation may also rest on runs that weren't added for it."]}}